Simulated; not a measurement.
{"title": "On Cu(111) with an adatom, one Cu atom takes 1 hfac", "sort": "ligands on a metal's adatom", "process": "A model of a step in thermal atomic layer etching. Materials and reagents are varied systematically, so this pair needn't be a known or workable etch.", "surface": "Cu(111) with an adatom. The reacting atom is the added Cu. It starts with 3 Cu as neighbours.", "notation": "Each energy is that of its equation's right side less the left, so it's negative where energy is released. What isn't in square brackets is a gas. hfac is hexafluoroacetylacetonate.", "series": [{"series": "On metals with an adatom, a metal atom takes 1 hfac", "what_changes": "the surface", "here": "Cu(111) with an adatom"}, {"series": "On a face-centred cubic metal's (111) face with an adatom, a metal atom takes 1 hfac", "what_changes": "the metal", "here": "Cu"}, {"series": "On Cu(111) with an adatom, one Cu atom takes 1 of an anionic ligand", "what_changes": "the ligand", "here": "hfac"}, {"series": "On Cu(111) with an adatom, one Cu atom takes one hfac after another", "what_changes": "their number", "here": 1}], "method": {"slab": "The slab was cut from the crystal at r²SCAN+rVV10's lattice, with 3 atomic layers, of which the lowest is held at the bulk's places. One further atom sits where the crystal would go on. For this record DFT relaxed all but the 25 held atoms of the slab's 76 (Cu₇₆), in a periodic cell of 12.59 by 12.59 Å at 60° (1.37 nm²) that is 25 Å high.", "dft": "Plane-wave PAW DFT in our DFT code, with a cutoff of 570 eV (around which the plane waves fade out), a 3×3 mesh of k-points centred on Γ, Gaussian smearing of 0.1 eV and a dipole correction. Each gas is one molecule in a box, at the same cutoff. Structures were converged on r²SCAN+rVV10's own forces, to 0.03 eV/Å unless a doubt says otherwise, by our optimiser, in which a learned potential only chooses the next point. Each energy is then a single point with a search for lower electronic states, magnetic ones included. The values in rev-vdW-DF2 and RPBE are such single points on r²SCAN+rVV10's structures, and not those methods' own minima or saddles. RPBE has no dispersion term, so can put a state that dispersion binds, as it does a large adsorbed molecule, far too high.", "search": "Each changed surface was searched with the potential PET-MAD-S 1.6, learned from r²SCAN without spin, with D3(BJ) added, in 144 relaxations from random starts, short hot dynamics and ligands placed anew. The lowest forms were then annealed and ranked again by a second learned potential, for further starts. Only forms in which every ligand is whole and bonded to the reacting atom, and no other metal atom has moved by over 1.6 Å, were counted. Each ligand also had to be no more than 0.3 Å further from the adatom than from the terrace. Molecules' shapes and spins were searched with the learned potential OrbMol-v2. DFT relaxed the lowest one or few of each, and its own lowest is given. A lower form may exist.", "crystal": "The bulk crystal is Cu in the space group Fm-3m, relaxed in r²SCAN+rVV10, with a 22×22×22 mesh of k-points."}, "known_errors": ["This sort of step hasn't been checked against measurements on surfaces.", "A search with twice the effort and another seed led DFT to a form of one of the changed surfaces over 0.1 eV lower in 11 of 46 repeated cases (by up to 1.33 eV). Those repeats were made without any deeper search. On halides, slabs with 1.5 to 2.1 times the atoms changed 12 cases' energies by 0.076 eV on average (2.1% of their mean size), and by at most 0.22. VASP, on the same structures and where it found the same total moments, changed 26 cases' energies by 0.035 eV on average (1.3% of their mean size), and by at most 0.18. A finer k-mesh changed 24 cases' energies by 0.007 eV on average (0.2% of their mean size), and by at most 0.08.", "Molecules and crystals passed our check of the changes between like cases, against measured or tabulated enthalpies, which include the vibrations that these energies lack. r²SCAN+rVV10's mean errors, with their shares of the enthalpies' mean size, were 0.17 eV (5%) for 19 sublimations of halides, 0.10 eV (9%) for 13 gaseous dimers and adducts, 0.31 eV (33%) for 9 gas reactions that each exchange two to four F for Cl (half of it from InF₃ alone) and 0.33 eV (35%) for 4 reactions that form gaseous acetylacetonates. In the first two groups its values mostly lie above the enthalpies. On r²SCAN+rVV10's structures the four shares were 4, 8, 50 and 52% in HSE06-D3(BJ); 11, 10, 39 and 46% in rev-vdW-DF2; 43, 42, 41 and 53% in RPBE; 4, 5, 35 and 24% in ωB97M-V.", "Energies are electronic ones, extrapolated to no smearing, with no zero-point, thermal or entropy terms and no spin–orbit coupling. They hold for this slab and coverage, and the slab's size wasn't varied for this case.", "These are differences between minima. No barrier was calculated, nor any decomposition of the ligands, and each gas is the one written molecule, though some would condense or form larger ones."], "values": [{"quantity": "energy to take up the last ligand from its acid", "definition": "[the starting surface] + Hhfac → [the surface with 1 hfac on its Cu atom] + 0.5 H₂", "eV": {"r²SCAN+rVV10": -1.37, "rev-vdW-DF2": -0.94, "RPBE": -0.12}, "agreement": "The 2 methods with dispersion agree on the sign, and span 0.43 eV, or 31% of r²SCAN+rVV10's value. RPBE, without dispersion, has the same sign as r²SCAN+rVV10."}, {"quantity": "energy for the atom to leave with its ligands", "definition": "[the surface with 1 hfac on its Cu atom] → [the surface without its Cu atom] + Cu(hfac)", "eV": {"r²SCAN+rVV10": 2.72, "rev-vdW-DF2": 2.15, "RPBE": 1.14}, "agreement": "The 2 methods with dispersion agree on the sign, and span 0.57 eV, or 21% of r²SCAN+rVV10's value. RPBE, without dispersion, has the same sign as r²SCAN+rVV10."}, {"quantity": "energy of the whole removal from this site", "definition": "[the starting surface] + Hhfac → [the surface without its Cu atom] + Cu(hfac) + 0.5 H₂", "eV": {"r²SCAN+rVV10": 1.35, "rev-vdW-DF2": 1.22, "RPBE": 1.02}, "agreement": "The 2 methods with dispersion agree on the sign, and span 0.13 eV, or 10% of r²SCAN+rVV10's value. RPBE, without dispersion, has the same sign as r²SCAN+rVV10."}, {"quantity": "energy of the whole removal from the bulk crystal", "definition": "[one Cu atom's share of the bulk crystal] + Hhfac → Cu(hfac) + 0.5 H₂", "eV": {"r²SCAN+rVV10": 2.32, "rev-vdW-DF2": 2.04, "RPBE": 1.74}, "agreement": "The 2 methods with dispersion agree on the sign, and span 0.28 eV, or 12% of r²SCAN+rVV10's value. RPBE, without dispersion, has the same sign as r²SCAN+rVV10."}], "states": {"about": "All of these are r²SCAN+rVV10's, unless a key names another method. An atom's number is its place in the cell, and a bonded neighbour is any atom within about 1.3 times the sum of the covalent radii. Where a molecule has no bound empty level, its LUMO is a state of its box. A d band's centre is taken from 10 eV below the Fermi level to 5 eV above. The dipole is the whole cell's, and is positive where its positive end is on top. Numbers differ from state to state. Positions are those of the reacting atom, its ligands and their bonded neighbours, or of the atoms around a vacancy, with the vacuum along +z.", "each": [{"state": "the starting surface", "formula": "Cu₇₆", "bonded_neighbours_Å": {"Cu76": "Cu64 2.35, Cu68 2.35, Cu63 2.36"}, "bonds_that_tie_it_to_the_surface_Å": {"Cu76": [2.35, 2.35, 2.36]}, "bader_charges_e": {"Cu76": 0.03}, "work_function_eV": 4.63, "d_band_centres_from_the_fermi_level_eV": {"Cu76": -1.97}, "dipole_e_Å": 0.21, "positions_Å": "Cu63 7.53 4.35 10.07; Cu64 10.09 4.35 10.07; Cu68 8.81 6.57 10.07; Cu76 8.82 5.09 11.90"}, {"state": "the surface with 1 hfac on its Cu atom", "formula": "Cu₇₆C₅HO₂F₆", "other_starts_relaxed_by_dft_lie_higher_by_eV": [0.0, 0.05, 0.09], "bonded_neighbours_Å": {"Cu76": "O77 1.92, O89 2.10, Cu64 2.37, Cu63 2.37, Cu68 2.45"}, "bonds_that_tie_it_to_the_surface_Å": {"Cu76": [2.37, 2.37, 2.45]}, "ligands'_bonds_to_metal_atoms_Å": ["hfac: O77–Cu76 1.92, O89–Cu59 2.23, O89–Cu76 2.10"], "rise_from_its_starting_place_Å": 0.01, "bader_charges_e": {"Cu76": 0.46, "O77": -1.18, "O89": -1.21, "sum over the ligands": -0.8}, "work_function_eV": 5.0, "d_band_centres_from_the_fermi_level_eV": {"Cu76": -2.01}, "dipole_e_Å": -0.13, "positions_Å": "Cu59 8.81 2.19 10.20; Cu63 7.51 4.37 10.00; Cu64 10.11 4.37 10.00; Cu68 8.81 6.53 10.12; Cu76 8.81 4.86 11.92; O77 8.79 5.33 13.78; C78 8.78 4.52 14.73; C79 8.76 5.22 16.11; F80 9.82 6.02 16.23; F81 8.78 4.35 17.13; F82 7.66 5.97 16.22; C83 8.79 3.12 14.70; C84 8.80 2.37 13.54; C85 8.79 0.84 13.64; F86 9.88 0.33 13.04; F87 8.79 0.40 14.90; F88 7.71 0.33 13.02; O89 8.81 2.81 12.34; H90 8.78 2.59 15.65"}, {"state": "Hhfac", "formula": "C₅H₂O₂F₆", "bonded_neighbours_Å": {"H1": "O14 1.01"}, "bader_charges_e": {"H1": 0.65, "O14": -1.16}}, {"state": "H₂", "formula": "H₂", "bonded_neighbours_Å": {"H1": "H2 0.74"}, "bader_charges_e": {"H1": 0.0, "H2": 0.0}}, {"state": "the surface without its Cu atom", "formula": "Cu₇₅", "work_function_eV": 4.79, "dipole_e_Å": 0.0}, {"state": "Cu(hfac)", "formula": "CuC₅HO₂F₆", "bonded_neighbours_Å": {"Cu1": "O14 1.85, O2 1.85"}, "bader_charges_e": {"Cu1": 0.76, "O2": -1.15, "O14": -1.15}, "homo_lumo_gap_eV": {"r²SCAN+rVV10": 1.86}, "positions_Å": "Cu1 6.19 9.89 9.60; O2 7.50 11.02 10.28; C3 8.62 10.60 9.85; C4 9.79 11.47 10.35; F5 9.63 12.73 9.93; F6 9.81 11.47 11.69; F7 10.98 11.04 9.92; C8 8.92 9.51 9.02; C9 8.04 8.58 8.44; C10 8.63 7.47 7.56; F11 9.97 7.52 7.48; F12 8.30 6.27 8.05; F13 8.14 7.56 6.32; O14 6.77 8.49 8.52; H15 9.96 9.36 8.80"}]}, "run_times": ["r²SCAN+rVV10 relaxation in our DFT code, with the learned potential PET-MAD choosing the steps, 6 runs (75 to 90 atoms): 190 to 556 s each on 16 vCPUs (AMD EPYC).", "r²SCAN+rVV10 single point in our DFT code, with a search for lower electronic states, 6 runs (75 to 90 atoms): 928 to 1,495 s each on 16 vCPUs (AMD EPYC, Intel Xeon).", "rev-vdW-DF2 single point in our DFT code, with a search for lower electronic states, 3 runs (75 to 90 atoms): 453 to 618 s each on 16 vCPUs (AMD EPYC, Intel Xeon).", "RPBE single point in our DFT code, with a search for lower electronic states, 3 runs (75 to 90 atoms): 317 to 649 s each on 16 vCPUs (AMD EPYC, Intel Xeon).", "search for low forms with the learned potential PET-MAD and D3(BJ), 2 runs (75 to 90 atoms): 956 to 2,322 s each on 16 vCPUs (AMD EPYC, Intel Xeon).", "anneals by molecular dynamics, and relaxations with a learned potential, and not DFT, 2 runs (75 to 90 atoms): 102 to 111 s each on one shared H100.", "search for a molecule's low forms with the learned potential OrbMol-v2, 3 runs (2 to 15 atoms): 16 to 82 s each on 8 vCPUs (AMD EPYC, Intel Xeon).", "r²SCAN+rVV10 relaxation of a molecule in our DFT code, with the learned potential OrbMol-v2 choosing the steps, 3 runs (2 to 15 atoms): 10 to 65 s each on 16 vCPUs (AMD EPYC).", "r²SCAN+rVV10 single point of a molecule in our DFT code, with a search for lower electronic states, 2 runs (15 atoms): 29 to 58 s each on 16 vCPUs (AMD EPYC).", "rev-vdW-DF2 single point of a molecule in our DFT code, with a search for lower electronic states, 2 runs (15 atoms): 20 to 29 s each on 16 vCPUs (AMD EPYC).", "RPBE single point of a molecule in our DFT code, with a search for lower electronic states, 2 runs (15 atoms): 13 to 15 s each on 16 vCPUs (AMD EPYC).", "r²SCAN+rVV10 single point of a molecule in our DFT code, with a search for lower electronic states (2 atoms): 37 s on 8 vCPUs (AMD EPYC).", "rev-vdW-DF2 single point of a molecule in our DFT code, with a search for lower electronic states (2 atoms): 16 s on 8 vCPUs (AMD EPYC).", "RPBE single point of a molecule in our DFT code, with a search for lower electronic states (2 atoms): 8 s on 8 vCPUs (AMD EPYC).", "r²SCAN+rVV10 single point of the bulk crystal in our DFT code, with a search for lower electronic states (1 atoms): 5 s on 16 vCPUs (AMD EPYC).", "rev-vdW-DF2 single point of the bulk crystal in our DFT code, with a search for lower electronic states (1 atoms): 6 s on 16 vCPUs (AMD EPYC).", "RPBE single point of the bulk crystal in our DFT code, with a search for lower electronic states (1 atoms): 5 s on 16 vCPUs (AMD EPYC)."]}